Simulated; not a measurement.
{"formula": "V5Mo4Cr", "space_group": "P4/mmm", "property": "plasma frequency and Fermi velocity", "method": {"name": "r²SCAN", "program": "The DFT code and BoltzTraP2 26.3.1", "known_error": "In our tests on 28 metals, its plasma frequencies missed the measured ones by 13% in the median and were mostly too high, most of all in the magnets Fe and FeSn, at 1.7 and 2.6 times the measured."}, "notes": ["BoltzTraP2 interpolated the bands from 2384 irreducible k-points. The sums over the Fermi surface are at 300 K, without spin–orbit coupling. The plasma frequency is Drude's, unscreened. All electrons are taken to have one mean free path λ, which isn't calculated. Correlations that make electrons heavier are left out.", "These are the figures of the magnetic order that is given, and can change much with that order.", "The remaining notes are on the crystal's structure and ground state.", "r²SCAN puts the magnetic metals Cr, Fe and Co too low in energy beside many of their compounds, so one that has been made can seem unstable, most of all where that element is among its competing phases.", "r²SCAN can give a metal moments that are too large, or that the real one lacks, and can choose the wrong order."], "caution": "The crystal's structure or ground state is in some doubt; see the notes after the results.", "values": {"plasma_frequency_eV": 6.5, "rms_fermi_velocity_1e5_m_per_s": 5.5, "resistivity_times_mean_free_path_1e-16_ohm_m2": 7.11, "lowest_plasma_frequency_eV": 5.5, "highest_plasma_frequency_eV": 6.95, "resistivity_times_mean_free_path_along_best_axis_1e-16_ohm_m2": 6.19, "resistivity_times_mean_free_path_along_worst_axis_1e-16_ohm_m2": 10.1, "spin_polarisation_of_current_percent": 4}, "structure": {"cell": {"a": 3.038, "c": 15.187}, "sites": [["V", "1a", 0, 0, 0], ["V", "2g", 0, 0, 0.2024], ["V", "2g", 0, 0, 0.4041], ["Mo", "2h", 0.5, 0.5, 0.1011], ["Mo", "2h", 0.5, 0.5, 0.3033], ["Cr", "1d", 0.5, 0.5, 0.5]], "relaxed_in": "r²SCAN", "starting_structure": "a calculated one from the Alexandria database"}, "ground_state": {"method": "r²SCAN", "program": "dft", "energy_above_hull_meV_per_atom": 28, "magnetic_order": "ferrimagnetic", "kind_of_order_is_decided_in_this_method": false}, "notes_on_the_results": {"notes": ["The plasma frequency is 6.95 eV in the ab plane and 5.50 along c, with a root mean square of 6.50.", "The resistivity times λ is 6.19 × 10⁻¹⁶ Ω m² in the ab plane and 10.1 along c, with a harmonic mean of 7.11.", "The mean plasma frequency is 4.68 eV for the majority spin and 4.51 eV for the minority spin, which add in squares. In these sums the two spins have 0.31 and 0.44 states per eV and atom, with root-mean-square velocities of 6.19 and 4.96 × 10⁵ m/s. With one relaxation time, the current's spin polarisation is 4%, in favour of the majority spin.", "The remaining notes are on the crystal's structure and ground state.", "The magnetic order is undecided, since the lowest states are too close to rank with confidence."]}, "run_times": {"this_property": ["r²SCAN single point with band energies, 13 runs (10 atoms, 676 k-points, spin-polarised): from 16 s (bands at 63 k-points) to 38 s (bands at 320 k-points) on 16 vCPUs (AMD EPYC), summing to 6.2 min.", "BoltzTraP2, band interpolation and Boltzmann transport, 5 runs (10 atoms, 27 bands): from 13 s (144 irreducible k-points) to 59 s (2,384 irreducible k-points) on 4 vCPUs (Intel Xeon), summing to 2.1 min.", "Together these used 1.8 vCPU-hours."]}}